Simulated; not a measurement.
{"step": "SiH* → H* + Si*", "face": "Rh(100)", "about": "Part of a network of reactions for the thermal atomic layer deposition of Rh on itself. The slab was cut from the crystal at rev-vdW-DF2's lattice (a = 3.811 Å), and is 7.6 Å thick, with its lowest 60% of atoms held. In rev-vdW-DF2 its surface energy is 14% above that of the lowest face that was tried, (111). In rev-vdW-DF2's tests of this slab with Cl, CO and an adatom, a finer k-mesh than the energies' moved an energy of adsorption by up to 0.01 eV (0.6%), a wider cell (where the site was the same) by 0.007 eV (0.4%), and more held layers by 0.02 eV (1.1%), where the percentages are of those energies' mean size.", "method": "Plane-wave PAW DFT in our DFT code. rev-vdW-DF2 made the structures and vibrations, from starts that learned potentials proposed, and r²SCAN+rVV10, optB88-vdW and RPBE are single points on those structures. optB88-vdW is close kin to rev-vdW-DF2, so their agreement shows little, and RPBE has no dispersion, so it binds large fragments too weakly. A star marks what is adsorbed. Each fragment is alone in its cell on a clean face, where a film that grows is crowded and rough. Energies are electronic, with no zero-point energy unless they say so. The slab is Rh80, with its lowest 48 atoms held, in a cell of 1.16 nm² by 22.5 Å, with a dipole correction. Its k-mesh is 2×2 shifted for structures and 3×3 for energies, which are extrapolated from a Gaussian smearing of 0.2 eV. Each energy had a search for lower electronic states. rev-vdW-DF2's also tested for a magnet, and the other methods have spin only where it found one. Wavenumbers are with the slab held still, so by the reduced mass the stretch of a bond to one of its atoms is too low, by up to about half where that atom is much the lighter. Reactants and products are each at their lowest found, and apart, from runs that aren't among those timed here. Atoms count as bonded within 1.22 times the sum of their covalent radii plus 0.1 Å, and hollows of different stacking aren't told apart.", "search": "The learned potential PET-MAD began 18 scans and 40 guesses with the bonds half made, and refined the lowest, which it also tried at 24 other places. Another learned potential climbed from 32 copies of the lowest tops. DFT tried 1 of the lowest paths, and a lower one may exist. Moves between sites and conformers are taken to be faster than the step. One calculator jumped between all these structures, which is the likely cause of any warning on its trajectory's energy.", "known_errors": ["Against 15 barriers of small molecules on Ru, Rh, Ir and NiAl, derived from measurements (three are those of functionals that match molecular beams, one of them RPBE), the mean absolute error was 0.41 eV (46% of the mean size) in rev-vdW-DF2, 0.50 (55%) in r²SCAN+rVV10, 0.35 (39%) in optB88-vdW and 0.16 (18%) in RPBE. On average rev-vdW-DF2 put the 7 from the gas 0.56 eV (77%) too low, the 5 splittings on the surface 0.29 eV (31%) too low and the 3 recombinations 0.28 eV (22%) too high. In rev-vdW-DF2, 29 differences between them of over 0.2 eV (0.87 on average) were 58% off, and 86% had the right sign. So rev-vdW-DF2 missed our pass mark (0.2 eV and 25%, with differences under 50% off and 85% right in sign). RPBE met it. Trends between faces are barely tested. No measured case had a halogen, a precursor or a large ligand, or was on Mo or a silicide.", "A random 162 steps were searched again on PET-MAD alone, about three times as hard and from another seed. In rev-vdW-DF2 its top was over 0.1 eV lower (about 14% of a typical barrier) in 24, and that much higher in 11. Only 10 of the lower ones were converged saddles that lead to the products, and those were at most 0.5 eV lower.", "As a test of the program alone, VASP made r²SCAN+rVV10 single points on the same structures for 1099 steps of smaller fragments without spin. Its barriers differed from our DFT code's by a mean 0.004 eV (0.6% of their mean size), and by at most 0.03."], "outcome": "The top is a saddle that was converged on DFT's forces, with a negative curvature along its mode. DFT relaxations from its two sides gave the structures before and after it. Those could stop at 0.05 eV/Å, so either may be a shelf and no true minimum. The saddle's mode hardly changes the reacting Si–H distance, so it's mainly another motion, such as a turn, a slide or an approach to the slab.", "top_above_the_reactants_eV": {"rev-vdW-DF2": 0.55, "r²SCAN+rVV10": 0.56, "optB88-vdW": 0.57, "RPBE": 0.6, "range": "0.05 eV, 9% of their mean size (0.02 eV without RPBE)"}, "reaction_energy_eV": {"rev-vdW-DF2": -0.24, "r²SCAN+rVV10": -0.27, "optB88-vdW": -0.19, "RPBE": -0.12, "range": "0.15 eV, 73% of their mean size (0.08 eV without RPBE)", "signs": "agree"}, "rates": {"about": "By transition-state theory, at kT/h over the highest in free energy of the top and the two sides, with no tunnelling, diffusion or count of equivalent paths. Where two fragments meet, a constant is per site, and is to be multiplied by both coverages. The adsorbate's atoms vibrate harmonically on a rigid slab, with imaginary modes and those under 50 cm⁻¹ raised to that, which understates the entropy of what is loosely bound.", "°C": [200, 300, 400], "forward": {"rev-vdW-DF2_zero_point_change_to_the_top_eV": -0.05, "rev-vdW-DF2_prefactor_over_the_top_at_300_°C_per_s": "8.5e+12", "log10_rate_constant_per_s": {"rev-vdW-DF2": [7.6, 8.5, 9.2], "r²SCAN+rVV10": [7.4, 8.4, 9.1], "optB88-vdW": [7.3, 8.3, 9.1], "RPBE": [7.0, 8.1, 8.9], "range": [0.6, 0.4, 0.3], "range_without_RPBE": [0.3, 0.2, 0.1]}}, "backward": {"rev-vdW-DF2_zero_point_change_to_the_top_eV": -0.02, "rev-vdW-DF2_prefactor_over_the_top_at_300_°C_per_s": "7.9e+12", "log10_rate_constant_per_s": {"rev-vdW-DF2": [4.7, 6.2, 7.2], "r²SCAN+rVV10": [4.2, 5.7, 6.8], "optB88-vdW": [4.9, 6.3, 7.3], "RPBE": [5.4, 6.8, 7.7], "range": [1.2, 1.1, 0.9], "range_without_RPBE": [0.7, 0.6, 0.5]}}}, "in_rev-vdW-DF2": {"apart": {"SiH*": "Si to 4 Rh", "H*": "H to 2 Rh", "Si*": "Si to 4 Rh"}, "along_the_path": {"before": {"eV_against_the_top_on_the_structures_mesh": -0.52, "parting_Si1–H2_Å": 1.5, "bonded": "Si to 4 Rh"}, "top": {"eV_against_the_top_on_the_structures_mesh": 0.0, "parting_Si1–H2_Å": 1.56, "bonded": "Si to 4 Rh"}, "after": {"eV_against_the_top_on_the_structures_mesh": -0.75, "parting_Si1–H2_Å": 3.83, "bonded": "Si to 4 Rh; H to 2 Rh"}}, "at_the_top": {"bonds_to_the_slab_Å": {"Si1–Rh(s)": [2.34, 2.35, 2.35, 2.36]}, "own_bonds_Å": {"Si1–H2": 1.56}, "bader_charge_e": 0.69, "bader_charges_e": {"Si1": 1.2, "H2": -0.51}, "work_function_eV": {"clean": 5.37, "with_it": 5.28}, "d_band_centre_of_the_bonded_atoms_when_clean_eV": -1.69, "largest_move_of_a_slab_atom_Å": 0.15, "wavenumbers_cm-1": "687i 260 281 291 411 1814", "structure_Å": "Si1 0.00 0.00 1.35; H2 -0.88 -0.88 2.28; Rh(s) -1.39 1.38 0.05; Rh(s) -1.42 -1.42 0.12; Rh(s) 1.39 1.39 0.08; Rh(s) 1.38 -1.39 0.05"}}, "run_times": ["a search for a fragment's poses with the learned potential PET-MAD (82 atoms): 148 s on 16 vCPUs (AMD EPYC).", "a search for a step's saddles with the learned potential PET-MAD (82 atoms): 590 s on 16 vCPUs (AMD EPYC).", "rev-vdW-DF2 search for a saddle and its ends in our DFT code, with the learned potential PET-MAD choosing the steps (82 atoms): 1,380 s on 16 vCPUs (Intel Xeon).", "rev-vdW-DF2 relaxation of a slab in our DFT code (80 atoms): 67 s on 16 vCPUs (Intel Xeon).", "rev-vdW-DF2 single point on a slab in our DFT code, with a search for lower electronic states, 3 runs (80 to 82 atoms): 26 to 1,048 s each on 16 vCPUs (AMD EPYC, Intel Xeon).", "r²SCAN+rVV10 single point on a slab in our DFT code, with a search for lower electronic states, 2 runs (80 to 82 atoms): 309 to 370 s each on 16 vCPUs (Intel Xeon).", "optB88-vdW single point on a slab in our DFT code, with a search for lower electronic states, 2 runs (80 to 82 atoms): 98 to 192 s each on 16 vCPUs (Intel Xeon).", "RPBE single point on a slab in our DFT code, with a search for lower electronic states, 2 runs (80 to 82 atoms): 41 to 59 s each on 16 vCPUs (AMD EPYC, Intel Xeon).", "searches for saddles and their ends with a learned potential, and not DFT (82 atoms): 8 s on one shared H100.", "rev-vdW-DF2 force constants of an adsorbate by finite differences in our DFT code (82 atoms): 179 s on 16 vCPUs (AMD EPYC)."]}